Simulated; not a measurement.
{"formula": "Sc2OsGa", "space_group": "P4/mmm", "property": "orbital make-up of the electronic states", "method": {"name": "r²SCAN, with Löwdin's projections of the states", "program": "our DFT code", "known_error": "In our tests on 61 crystals, our DFT code and VASP agreed within 0.05 eV on a centre and 1 point on a share nine times in ten, but another choice of orbitals often changes a share by 10 to 60% of itself, and typically moves a centre by 0.1 eV, or by 0.3 for an early metal's d and 0.7 for a metal's p."}, "notes": ["Our DFT code projects the states on free atoms' orbitals, made orthogonal by Löwdin's method, and our own script averages over energy, so counts and shares are approximate.", "A shell's centre is the mean energy of the middle 80% of its filled states, over all its element's atoms, and its marks are the means around their 10% and 90% points. Its count includes its share of the bonds, so a formally empty shell has one too.", "Energies are from the Fermi level, and states are counted down to −12 eV, or −17 for Sc 3d, Ga 4s and Ga 4p. A shell may have gaps between its marks, so its centre is a mean and needn't be a level. Weight in a distant band can pull a mark far out, and the centre too.", "Densities of states are of both spins, and are converged to about 5%, except beside narrow peaks and in dips. Those at the Fermi level are averaged over about 0.1 eV, so beside a steep edge they take in its tail.", "The rest of the states lies in shells that aren't named, such as most elements' outer s, or in no orbital, as between the atoms. Most metals' empty p shells aren't projected on, so their neighbours' counts and shares take in part of that weight.", "The d shell of Sc is wide enough to take in part of the neighbours' states, so its weight in the filled states and at the Fermi level can be too high.", "These states are calculated without spin–orbit coupling, which would split Os 5d."], "values": {"filled_shells": {"Sc 3d": {"electrons_per_atom": 1.9, "centre_eV": -2.06, "lower_mark_eV": -4.6, "upper_mark_eV": -0.5}, "Os 5d": {"electrons_per_atom": 7.1, "centre_eV": -2.13, "lower_mark_eV": -3.4, "upper_mark_eV": -1.0}, "Ga 4s": {"electrons_per_atom": 1.2, "centre_eV": -6.52, "lower_mark_eV": -8.3, "upper_mark_eV": -3.4}, "Ga 4p": {"electrons_per_atom": 2.5, "centre_eV": -2.34, "lower_mark_eV": -5.6, "upper_mark_eV": -0.6}}, "states_at_the_fermi_level_per_eV_per_atom": 0.33, "mean_states_per_eV_per_atom_in_ranges_from_the_fermi_level": {"−1.5 to 0 eV": 0.71, "−0.3 to 0 eV": 0.42, "0 to 0.3 eV": 0.26, "0 to 1.5 eV": 0.34}, "shares_at_the_fermi_level_percent": {"Sc 3d": 50, "Ga 4p": 24, "Os 5d": 12, "Ga 4s": 1, "the rest": 13}, "states_at_the_fermi_level_per_eV_per_atom_of_its_element": {"Sc 3d": 0.33, "Os 5d": 0.16, "Ga 4s": 0.016, "Ga 4p": 0.32}}, "structure": {"cell": {"a": 3.297, "c": 6.465}, "sites": [["Sc", "2g", 0, 0, 0.2334], ["Os", "1c", 0.5, 0.5, 0], ["Ga", "1d", 0.5, 0.5, 0.5]], "relaxed_in": "r²SCAN", "starting_structure": "a calculated one from the Open Quantum Materials Database"}, "ground_state": {"method": "r²SCAN", "program": "our DFT code", "energy_above_hull_meV_per_atom": 0, "magnetic_order": "none"}, "notes_on_the_results": {"notes": ["Within 1.5 eV of the Fermi level the density of states, per eV and atom and averaged over about 0.1 eV, is highest (1.12) at the lower end of that range. Within 1.5 eV of the Fermi level it is lowest (0.23) at +0.30 eV."]}, "run_times": {"this_property": ["Our DFT code, r²SCAN single point with density of states (4 atoms, 726 k-points, 4,000-point k-mesh for the density of states): 24 s on 4 vCPUs (Intel Xeon)."]}}